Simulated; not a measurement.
{"formula": "RbN3", "space_group": "I4/mcm", "property": "Bader charges", "method": {"name": "r²SCAN, with Bader's analysis of the density", "program": "our DFT code", "known_error": "In our tests on over 100 crystals, our DFT code's and VASP's mean charges of an element differed by 0.01 e in the median, and by about 0.3 e at most, in perchlorates, where our DFT code's match a calculation with all the electrons."}, "notes": ["Sites are numbered by element in the order of the structure's list, and are given only where an element's atoms differ by 0.05 e or more.", "A Bader charge is not an oxidation state: in a salt it's usually smaller, and in an alloy it also counts how the atoms share the space.", "Our own script averages the atoms' charges, and gives any maximum of the density on a bond between two like atoms of a non-metal or metalloid to those atoms.", "The remaining notes are on the crystal's structure and ground state.", "r²SCAN makes azides too stable beside N₂. So an azide can seem stable though the real one would release energy by giving off N₂.", "The gap in r²SCAN is typically 20 to 30% too narrow, by our tests."], "structure": {"cell": {"a": 6.314, "c": 7.481}, "sites": [["Rb", "4a", 0, 0, 0.25], ["N", "4d", 0, 0.5, 0], ["N", "8h", 0.1318, 0.6318, 0]], "relaxed_in": "r²SCAN", "starting_structure": "a measured one from the Crystallography Open Database"}, "values": {"mean_charges_e": {"Rb": 0.87, "N": -0.29}, "charges_of_unlike_sites_e": {"N1": -0.25, "N2": -0.31}, "mean_basin_volumes_Å3": {"Rb": 26.5, "N": 16.0}}, "ground_state": {"method": "r²SCAN", "program": "our DFT code", "energy_above_hull_meV_per_atom": 0, "magnetic_order": "none"}, "run_times": {"this_property": ["Our DFT code, r²SCAN single point with Bader charges (8 atoms, 7×7×7 k-mesh): 7 s on 4 vCPUs (AMD EPYC)."]}}